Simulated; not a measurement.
{"material": "rutile TiO₂ with 1 Y for Ti and 1 P for Ti in 16 formula units, in the lowest arrangement found, stress-free", "wanted": "its permittivity, soft modes and gap, as a capacitor's dielectric", "series": ["rutile TiO₂ with 1 M for Ti and 1 P for Ti in 16 formula units, in the lowest arrangement found, stress-free: M changes", "rutile TiO₂ with 1 Y for Ti in 16 formula units, made neutral, in the lowest arrangement found, stress-free: what makes it neutral changes", "rutile TiO₂ with 1 Y for Ti and 1 M for Ti in 16 formula units, in the lowest arrangement found, stress-free: M changes", "rutile TiO₂ with n times 1 Y for Ti and 1 P for Ti, in the lowest arrangement found, stress-free: the share changes"], "method": "Plane-wave PAW DFT in VASP 6.6.1 (a patched build, r10 and r13), at 0 K and without spin, in a neutral periodic cell, Ti₁₄YPO₃₂. It has a cutoff of 600 eV, mostly the GW potentials, a correction for Pulay stress, and 8 k-points, moved a quarter of a step off Γ. The learned potential PET-MAD relaxed all 6 distinct arrangements of the added and missing atoms. It then searched for distortions from 190 shaken starts, and PBEsol relaxed its lowest 5 minima and went on from the lowest. The arrangements had two searches, of which the second and longer favoured symmetric ones, and replaced the first only if PBEsol put it 3 meV per formula unit lower. Each functional relaxed the atoms and the lattice itself, and went on downhill wherever a vibration at Γ was unstable, alone or with a strain, whose stiffness was taken from the learned potential. So only distortions with this cell's period were tried. PBEsol had put another form of the rutile cell, with 3.1% less volume, within 12 meV per formula unit of its own, so r²SCAN+rVV10 and the LDA then relaxed it too. Since the functionals then had different forms of the rutile cell, r²SCAN+rVV10, PBEsol and the LDA each relaxed another functional's form too. That gave no minimum of this phase over 0.5 meV per formula unit below the one that each functional already had, which may be such a form itself. Each functional's values are for the lowest minimum of this phase that it reached, to within 0.5 meV per formula unit, and any force constants that it takes from PBEsol are for PBEsol's own relaxation of that form or of its start. Force constants are by central differences: along all 141 directions in PBEsol, and along the soft and polar ones (20 in r²SCAN+rVV10 and 22 in the LDA) in the others, with PBEsol's between the rest. Optical permittivities and Born charges are by perturbation theory, which VASP doesn't have for meta-GGAs. So each permittivity that is labelled r²SCAN+rVV10 has that functional's structure and forces, but PBEsol's optical part and Born charges on that structure. For fields of 1 MV/cm, the atoms are relaxed at fixed strain under the field's forces on their zero-field Born charges, with the symmetry that the field leaves. Gaps are on a finer mesh through Γ. A hybrid's is for the r²SCAN+rVV10 structure, as PBEsol's gap there plus the hybrid's change from it on a coarse mesh. The dielectric-dependent hybrid is PBE0 with its share of exact exchange set to 1 over PBEsol's mean optical permittivity there.", "definitions": "Permittivities are relative and at fixed strain, for one domain with classical ions at 0 K, and have no part from moving walls, hopping defects or carriers. a, b and c are the conventional axes of the ideal rutile structure, as this cell deforms them. Where it shears them, values along a, b and c are along the three perpendicular directions that lie nearest to them. A mean is a third of the trace. A numerical range is for every force constant being 0.1 eV/Å² stiffer or softer, and a permittivity is given as over a value where a direction that carries a dipole is too flat to resolve. The permittivity between two fields is the change in electric displacement over the change in field, each applied to the relaxed cell. An axis's soft mode is the lowest transverse vibration that gives at least a tenth of the ions' permittivity along it, or else the one that gives most. Where several give about a tenth, a slight change in the forces can change which that is. A negative frequency is an imaginary one. A polar distortion is one that allows a polarisation which the ions on their ideal sites wouldn't, and may be only a dopant's off-centring. Shifts are from the nearest ideal sites, less the anions' mean shift. Their polarisation has no part from the electrons, and includes that of the atoms that move around a dopant or vacancy, which isn't ferroelectricity. Space groups hold within 0.012 Å, and coordinations are Hoppe's effective ones. A cell's framework is the bonds of the cations on Ti's sites, up to 1.3 times each one's mean length. The cell counts as its phase while it keeps most of the ideal framework's bonds, gains few others, and keeps roughly its shape, so it may be tilted, distorted, or rebuilt around a dopant.", "known_errors": ["Against measurements, where the first method is judged by marks that were set beforehand. In these checks alone, a cell with any polar distortion counts as having a 1/ε of 0, since none of the measured crystals is ferroelectric.", "1/ε of rutile, anatase, SnO₂ and GeO₂ at room temperature, in r²SCAN+rVV10, PBEsol and the LDA: 7 values are off by a mean 27%, 31% and 21%, or with signs −23%, −31% and −19% (mark 20%). That misses.", "1/ε of rutile, titanates and BaZrO₃ under 50 K, in r²SCAN+rVV10, PBEsol and the LDA: 6 values are off by a mean 32%, 49% and 31%, or with signs −27%, −49% and −2.7% (mark 20%). That misses.", "1/ε between undoped oxides or their axes, in r²SCAN+rVV10, PBEsol and the LDA: 20 changes are off by 23%, 24% and 26% of their mean size (mark 50%); the sign is right in 20, 20 and 20 of 20 (mark 80%). That passes. Scored again afterwards, with each polar cell's own permittivity: 20 changes are off by 24%, 26% and 26% of their mean size; the sign is right in 20, 19 and 20 of 20.", "1/ε with doping or alloying, in rutile, perovskites and MgO, where Al in rutile has only a sign, in r²SCAN+rVV10, PBEsol and the LDA: 7 changes are off by 132%, 122% and 136% of their mean size (mark 50%); the sign is right in 8, 5 and 7 of 10 (mark 80%). That misses. Scored again afterwards, with each polar cell's own permittivity: 7 changes are off by 62%, 72% and 63% of their mean size; the sign is right in 8, 6 and 7 of 10.", "SrTiO₃'s permittivity between ±1 MV/cm at room temperature, from a fit that is probably extrapolated, and which of two directions in rutile a field lowers more, in r²SCAN+rVV10, PBEsol and the LDA: 1 value is off by 39%, 54% and 17%, or with signs 39%, 54% and 17% (mark 30%); the sign is right in 1, 1 and 1 of 1 (mark 100%). That misses.", "Undoped oxides' soft modes at room temperature, in r²SCAN+rVV10, PBEsol and the LDA: 11 values are off by a mean 17%, 27% and 15%, or with signs −14%, −27% and −9% (mark 15%). That misses.", "Undoped oxides' lattice constants at room temperature, in r²SCAN+rVV10, PBEsol and the LDA: 12 values are off by a mean 0.2%, 0.3% and 1.2%, or with signs −0.2%, −0.3% and −1.2% (mark 0.5%). That passes.", "Undoped oxides' optical permittivity, which for the first method is PBEsol's on its structure, in r²SCAN+rVV10, PBEsol and the LDA: 7 values are off by a mean 15%, 16% and 15%, or with signs 15%, 16% and 15% (mark 10%). That misses.", "Undoped oxides' gaps, mostly optical ones, in HSE06, the dielectric-dependent hybrid, r²SCAN+rVV10, PBEsol and the LDA: 18 values are off by a mean 8%, 6%, 29%, 42% and 40%, or with signs −2.6%, 3.0%, −29%, −42% and −40% (mark 10%); 11 changes are off by 38%, 20%, 38%, 48% and 43% of their mean size (mark 50%); the sign is right in 10, 11, 10, 9 and 10 of 11 (mark 80%). That passes.", "Undoped rutile TiO₂ is much too soft here. Its permittivity in r²SCAN+rVV10 is about 270 along a and 440 along c, against a measured 90 and 167 at room temperature, and 115 and 251 at 4 K (Samara and Peercy). So it probably turns polar too readily with strain or dopants. In PBEsol even the stress-free crystal distorts, by its vibration at (½, ½, ¼), which the real one doesn't.", "A ferroelectric cell's permittivity is that of one frozen domain. So a dopant or strain that makes it more polar can lower it here, and yet raise it at room temperature, by bringing the Curie point nearer. No such permittivity has a check against measurements.", "A finer k-mesh moved a soft mode's force constant by up to 0.1 eV/Å² in rutile, anatase and SrTiO₃, which is about 3% of a permittivity of 100, and 30% of one of 1,000. Equivalent axes can differ by as much. Four cases were repeated whole on finer meshes, which moved their gaps by under 1%.", "In the first 63 repeats in Quantum ESPRESSO, with other potentials, PBEsol's 1/ε differed by a median 3%. Soft crystals differed more: KTaO₃'s permittivity was about 330 here and 2,500 there, and BaO's 109 and 75.", "A doped cell is one arrangement, and not an average over them. So the arrangement, and the cell's shape, can decide the sign of a change, and of a trend with the share.", "The learned potential slightly favours polar forms. Of the first 135 cells that were searched again from another seed, two ended lower, by 1 and 4 meV per formula unit. "], "doubts": ["Some of these results are doubtful; see the notes after them."], "static_permittivity_along_a_b_c": {"r²SCAN+rVV10": [124, 130, 209], "PBEsol": [155, 179, 282], "LDA": [134, 134, 450]}, "mean_static_permittivity": {"r²SCAN+rVV10": 154, "PBEsol": 205, "LDA": 239}, "principal_static_permittivities": {"r²SCAN+rVV10": [104, 135, 223], "PBEsol": [90.5, 213, 313], "LDA": [131, 137, 450]}, "optical_permittivity_along_a_b_c": {"PBEsol on the r²SCAN+rVV10 structure": [6.25, 6.32, 7.49], "PBEsol": [6.18, 6.25, 7.43], "LDA": [6.9, 6.9, 8.18]}, "along each form's most polarisable axis (c in r²SCAN+rVV10 and PBEsol, by PBEsol's values; c in the LDA)": {"static_permittivity's_numerical_range": {"r²SCAN+rVV10": [186, 241], "PBEsol": [239, 353], "LDA": [377, 580]}, "permittivity_between_fields_of_±1_MV_per_cm": {"r²SCAN+rVV10": 140, "PBEsol": 165, "LDA": 232}, "polarisation_gained_in_each_field_uC_per_cm2": {"r²SCAN+rVV10": [11.82, 12.88], "PBEsol": [16.54, 12.58], "LDA": [20.42, 20.42]}, "energy_stored_in_each_field_J_per_cm3": {"r²SCAN+rVV10": [5.1, 5.59], "PBEsol": [5.41, 5.35], "LDA": [8.31, 8.31]}}, "soft_mode_along_a_b_c_per_cm": {"r²SCAN+rVV10": [63, 59, 59], "PBEsol": [56, 50, 50], "LDA": [73, 73, 46]}, "its_share_of_the_ions'_permittivity": {"r²SCAN+rVV10": [0.35, 0.12, 0.63], "PBEsol": [0.47, 0.11, 0.67], "LDA": [0.13, 0.13, 0.58]}, "the_cell's_lowest_and_highest_optical_vibration_per_cm": {"PBEsol": [50, 1045]}, "gap_eV": {"r²SCAN+rVV10": 2.41, "PBEsol": 2.07, "LDA": 1.77, "HSE06": 3.6, "dielectric-dependent hybrid": 3.4}, "dielectric-dependent_hybrid's_share_of_exact_exchange": 0.149, "space_group": {"r²SCAN+rVV10": "P1, with a polar distortion", "PBEsol": "P1, with a polar distortion", "LDA": "Fmm2, with a polar distortion"}, "a_b_c_A": {"r²SCAN+rVV10": [4.633, 4.654, 2.973], "PBEsol": [4.645, 4.667, 2.963], "LDA": [4.538, 4.538, 2.94]}, "angles_deg": {"r²SCAN+rVV10": [90.1, 89.3, 89.5], "PBEsol": [90.0, 89.3, 89.4], "LDA": [90.0, 90.0, 90.2]}, "volume_per_formula_unit_A3": {"r²SCAN+rVV10": 32.05, "PBEsol": 32.1, "LDA": 30.27}, "mean_polar_shift_of_Ti_along_a_b_c_A": {"r²SCAN+rVV10": [-0.007, -0.027, -0.045], "PBEsol": [-0.014, -0.032, -0.058], "LDA": [0.009, 0.009, 0.0]}, "polarisation_of_the_ions'_shifts_by_formal_charges_uC_per_cm2": {"r²SCAN+rVV10": 10.6, "PBEsol": 12.2, "LDA": 6.7}, "what_explains_them_in_r²SCAN+rVV10": {"by_element": {"Ti": {"mean_bond_A": 1.941, "shortest_bond_A": 1.727, "coordination": 5.5, "largest_shift_A": 0.27, "mean_PBEsol_born_charge_along_a_b_c_e": [5.62, 5.71, 7.05]}, "Y": {"mean_bond_A": 2.218, "shortest_bond_A": 2.156, "coordination": 5.9, "largest_shift_A": 0.37, "mean_PBEsol_born_charge_along_a_b_c_e": [4.16, 4.16, 4.62]}, "P": {"mean_bond_A": 1.544, "shortest_bond_A": 1.529, "coordination": 4.0, "largest_shift_A": 0.66, "mean_PBEsol_born_charge_along_a_b_c_e": [4.34, 3.99, 4.26]}, "O": {"largest_shift_A": 0.78, "mean_PBEsol_born_charge_along_a_b_c_e": [-2.72, -2.75, -3.36]}}, "framework's_bonds": {"ideal": 96, "lost": 3, "new": 0}, "valence_edge": {"over_the_mean_potential_at_the_oxygen_cores_eV": 122.72, "elements'_shares": {"O": 0.97}}, "conduction_edge": {"over_the_mean_potential_at_the_oxygen_cores_eV": 125.13, "elements'_shares": {"Ti": 0.94, "O": 0.06}}}, "changes": {"from": "rutile TiO₂, stress-free", "1000 over the mean static permittivity": {"r²SCAN+rVV10": 3.4, "PBEsol": 2.8, "LDA": 0.1, "methods_agree_on_the_sign": "too close to tell"}, "the permittivity between fields of ±1 MV/cm along the most polarisable axis": {"r²SCAN+rVV10": -164.0, "PBEsol": -250.0, "LDA": -40.0, "methods_agree_on_the_sign": "yes"}, "the gap, in eV": {"r²SCAN+rVV10": 0.2, "PBEsol": 0.2, "LDA": -0.07, "HSE06": 0.2, "dielectric-dependent hybrid": 0.4, "methods_agree_on_the_sign": "no"}}, "r²SCAN+rVV10_structure": {"cell_A": [[4.689, 4.673, 5.97], [4.621, 4.68, -5.921], [-4.645, 4.636, -5.975]], "fractional_positions": {"Ti": "0.1373 0.3707 0.0052; 0.9761 0.0314 0.9665; 0.3743 0.1061 0.0078; 0.1140 0.8743 0.5065; 0.9931 0.4902 0.4994; 0.3565 0.6414 0.4651; 0.2497 0.2395 0.5089; 0.6046 0.3864 0.4802; 0.4967 0.9942 0.5016; 0.8691 0.1233 0.5084; 0.2476 0.7421 0.0065; 0.6241 0.8799 0.0072; 0.8801 0.6467 0.0063; 0.7509 0.7412 0.5087", "Y": "0.4814 0.5173 0.9461", "P": "0.8038 0.2750 0.0557", "O": "0.1025 0.0978 0.4957; 0.2183 0.2695 0.6974; 0.4776 0.0297 0.6985; 0.0357 0.4788 0.3110; 0.0993 0.5930 0.0050; 0.2834 0.2157 0.3121; 0.1425 0.1504 0.0061; 0.3388 0.3324 0.0017; 0.5801 0.0824 0.0115; 0.0210 0.9771 0.7986; 0.2372 0.7522 0.7844; 0.1719 0.6434 0.5241; 0.3620 0.8279 0.5282; 0.6170 0.3913 0.8515; 0.2132 0.7837 0.1918; 0.3993 0.4078 0.4944; 0.5917 0.6020 0.4891; 0.7777 0.2232 0.7623; 0.4605 0.5334 0.1848; 0.6470 0.1566 0.4782; 0.8430 0.3553 0.4816; 0.7569 0.2717 0.2045; 0.9281 0.0755 0.1552; 0.7326 0.7757 0.7005; 0.9698 0.5234 0.7001; 0.5192 0.9626 0.3117; 0.3988 0.8904 0.0034; 0.7835 0.7210 0.3112; 0.6679 0.6602 0.9992; 0.8510 0.8555 0.0079; 0.9196 0.3916 0.0310; 0.8935 0.9092 0.4871"}}, "notes_on_the_results": {"doubts": ["The rutile cell ends in another form in the LDA than in r²SCAN+rVV10 and PBEsol, so their values are for different structures, in which some distances differ by about 3.2 Å or more, even at one volume.", "In the LDA a vibration that carries a dipole is so soft that the static permittivity along each form's most polarisable axis (c in r²SCAN+rVV10 and PBEsol, by PBEsol's values; c in the LDA) is uncertain by more than 20%.", "The functionals end in different space groups, which adds to their differences.", "In r²SCAN+rVV10, PBEsol and the LDA the cell is polar, so its permittivity may be a frozen ferroelectric's, and far from that at room temperature."]}, "run_times": ["a search with the learned potential PET-MAD, 3 runs (48 atoms): 185 to 401 s each on 16 vCPUs (AMD EPYC).", "a search with the learned potential PET-MAD, 3 runs (48 atoms): 344 to 397 s each on 32 vCPUs (AMD EPYC, Intel Xeon).", "PBEsol relaxation in VASP, 19 runs (48 atoms): 135 to 1,237 s each on 32 vCPUs (AMD EPYC, Intel Xeon).", "PBEsol forces on displaced atoms in VASP, 45 runs (48 atoms): 911 to 4,331 s each on 32 vCPUs (AMD EPYC, Intel Xeon).", "r²SCAN+rVV10 relaxation in VASP, 9 runs (48 atoms): 766 to 3,161 s each on 32 vCPUs (AMD EPYC, Intel Xeon).", "PBEsol permittivity and Born charges by perturbation theory in VASP, 4 runs (48 atoms): 2,837 to 4,810 s each on 32 vCPUs (AMD EPYC, Intel Xeon).", "r²SCAN+rVV10 forces on displaced atoms in VASP, 18 runs (48 atoms): 767 to 2,296 s each on 32 vCPUs (AMD EPYC, Intel Xeon).", "LDA relaxation in VASP, 8 runs (48 atoms): 286 to 1,291 s each on 32 vCPUs (AMD EPYC, Intel Xeon).", "LDA forces on displaced atoms in VASP, 17 runs (48 atoms): 176 to 1,877 s each on 32 vCPUs (AMD EPYC, Intel Xeon).", "r²SCAN+rVV10 relaxation under constant forces in VASP, 4 runs (48 atoms): 1,976 to 2,952 s each on 32 vCPUs (AMD EPYC).", "r²SCAN+rVV10 levels on a fine mesh in VASP (48 atoms): 1,244 s on 32 vCPUs (AMD EPYC).", "PBEsol relaxation under constant forces in VASP, 2 runs (48 atoms): 1,030 to 1,087 s each on 32 vCPUs (Intel Xeon).", "PBEsol levels on a fine mesh in VASP, 4 runs (48 atoms): 965 to 1,310 s each on 32 vCPUs (AMD EPYC).", "LDA permittivity and Born charges by perturbation theory in VASP (48 atoms): 2,788 s on 32 vCPUs (AMD EPYC).", "LDA relaxation under constant forces in VASP (48 atoms): 1,020 s on 32 vCPUs (AMD EPYC).", "LDA levels on a fine mesh in VASP (48 atoms): 986 s on 32 vCPUs (AMD EPYC).", "HSE06 single point in VASP, 3 runs (48 atoms): 1,197 to 1,915 s each on 32 vCPUs (AMD EPYC, Intel Xeon).", "dielectric-dependent hybrid single point in VASP (48 atoms): 1,620 s on 32 vCPUs (Intel Xeon)."]}